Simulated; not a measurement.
{"series": "Capture at the levels of v_Zn–H_i in wurtzite ZnO", "what_changes": "the charge", "about": "These values are gathered from the members' own records, and the series may have further members that aren't given here. A pair of members is compared in the methods that have both. The methods disagree on it if two put it in opposite orders, each by more than any stated margin, and it's otherwise too close to tell if one is within that margin. Signs are counted likewise. A percentage is null where the mean size is within the margin. Agreement between methods doesn't show that they're right.", "quantities": [{"quantity": "the level above the valence band, in eV", "methods_and_checks": ["DFT, in supercells of 120 to 224 sites, with the screened hybrid HSE06, r²SCAN with 1/ε∞ of exact exchange (DD-r²SCAN), the middle-range hybrid HISS and plain r²SCAN. Each has its own band edges and its own curves, along the line between the two charges' minima. A small v is a vacancy. HSE06's levels passed their lab check, missing 55 measured ones, mostly in Si, Ge and GaN, by 0.13 eV on average (10% of the gap), while HISS's and r²SCAN's failed it. HSE06's differences within a host missed by 0.14 eV, nearly their own mean size, its only three in oxides were about 0.4 eV too shallow, and no gate oxide or silicon nitride was checked."], "members": [{"member": "(+1/0)", "note": "Its own record has further notes.", "HSE06": 0.25, "DD-r²SCAN": 0.76, "HISS": 0.76}, {"member": "(0/-1)", "HSE06": 0.66, "DD-r²SCAN": 1.17, "HISS": 1.18, "r²SCAN": 0.21}], "agreement": {"margin": 0.03, "all methods": {"on_each_member's_sign": {"agree": 2, "disagree": 0}, "on_each_pair's_order": {"disagree": 0}}, "DD-r²SCAN against HSE06": {"on_each_member's_sign": {"agree": 2, "disagree": 0}, "on_each_pair's_order": {"disagree": 0}, "mean_absolute_difference_as_percent_of_the_mean_size": 112.1, "mean_absolute_difference_in_changes_between_members_as_percent_of_their_mean_size": 0.0}, "HISS against HSE06": {"on_each_member's_sign": {"agree": 2, "disagree": 0}, "on_each_pair's_order": {"disagree": 0}, "mean_difference": 0.515, "mean_absolute_difference_as_percent_of_the_mean_size": 113.2, "mean_absolute_difference_in_changes_between_members_as_percent_of_their_mean_size": 2.4}}}, {"quantity": "the mean of the two charges' relaxation energies, in eV", "methods_and_checks": ["DFT, in supercells of 120 to 224 sites, with the screened hybrid HSE06, r²SCAN with 1/ε∞ of exact exchange (DD-r²SCAN), the middle-range hybrid HISS and plain r²SCAN. Each has its own band edges and its own curves, along the line between the two charges' minima. A small v is a vacancy. These missed their lab check: 20 in HSE06, mostly in GaN, were too large by 0.17 eV on average (53% of their mean), as an offset and not a factor, though changes within a host were good to 28%."], "members": [{"member": "(+1/0)", "note": "Its own record has further notes. HSE06's rests on an extended curve.", "HSE06": 0.72, "DD-r²SCAN": 0.87, "HISS": 1.04}, {"member": "(0/-1)", "note": "HSE06's rests on an extended curve.", "HSE06": 0.71, "DD-r²SCAN": 0.86, "HISS": 1.01, "r²SCAN": 0.24}], "agreement": {"margin": 0.03, "all methods": {"on_each_member's_sign": {"agree": 2, "disagree": 0}, "on_each_pair's_order": {"agree": 0, "disagree": 0}}, "DD-r²SCAN against HSE06": {"on_each_member's_sign": {"agree": 2, "disagree": 0}, "on_each_pair's_order": {"agree": 0, "disagree": 0}, "mean_difference": 0.15, "mean_absolute_difference_as_percent_of_the_mean_size": 21.0, "mean_absolute_difference_in_changes_between_members_as_percent_of_their_mean_size": null}, "HISS against HSE06": {"on_each_member's_sign": {"agree": 2, "disagree": 0}, "on_each_pair's_order": {"agree": 0, "disagree": 0}, "mean_absolute_difference_as_percent_of_the_mean_size": 43.4, "mean_absolute_difference_in_changes_between_members_as_percent_of_their_mean_size": null}}}, {"quantity": "the classical barrier to capturing an electron, in eV, where the level is in the gap and the curves give one under 2.5", "methods_and_checks": ["DFT, in supercells of 120 to 224 sites, with the screened hybrid HSE06, r²SCAN with 1/ε∞ of exact exchange (DD-r²SCAN), the middle-range hybrid HISS and plain r²SCAN. Each has its own band edges and its own curves, along the line between the two charges' minima. A small v is a vacancy. These missed their lab check: half of 16 in HSE06 were 0.12 to 2.3 eV where the measured activation energy is under 0.09, so a high one doesn't show that the real capture is slow."], "members": [{"member": "(+1/0)", "note": "Its own record has further notes. HSE06's is 0.8 to 1.3, by where the extension begins. DD-r²SCAN's and HISS's rest on an extended curve. In HSE06 the range of the electron's barrier includes an extension from a point at which two orbitals seem to mix, which tends to be too high."}, {"member": "(0/-1)"}]}, {"quantity": "the classical barrier to capturing a hole, in eV, where the level is in the gap and the curves give one under 2.5", "methods_and_checks": ["DFT, in supercells of 120 to 224 sites, with the screened hybrid HSE06, r²SCAN with 1/ε∞ of exact exchange (DD-r²SCAN), the middle-range hybrid HISS and plain r²SCAN. Each has its own band edges and its own curves, along the line between the two charges' minima. A small v is a vacancy. These missed their lab check: half of 16 in HSE06 were 0.12 to 2.3 eV where the measured activation energy is under 0.09, so a high one doesn't show that the real capture is slow."], "members": [{"member": "(+1/0)", "note": "Its own record has further notes. HSE06's and DD-r²SCAN's rest on an extended curve.", "HSE06": 0.07, "DD-r²SCAN": 0.0, "HISS": 0.01}, {"member": "(0/-1)", "note": "HSE06's, DD-r²SCAN's and HISS's rest on an extended curve.", "HSE06": 0.01, "DD-r²SCAN": 0.06, "HISS": 0.02, "r²SCAN": 0.0}], "agreement": {"margin": 0.03, "all methods": {"on_each_member's_sign": {"agree": 0, "disagree": 0, "too_close_to_tell": 2}, "on_each_pair's_order": {"agree": 0}}, "DD-r²SCAN against HSE06": {"on_each_member's_sign": {"agree": 0, "disagree": 0, "too_close_to_tell": 2}, "on_each_pair's_order": {"agree": 0}, "mean_difference": -0.01, "mean_absolute_difference_as_percent_of_the_mean_size": 150.0, "mean_absolute_difference_in_changes_between_members_as_percent_of_their_mean_size": 200.0}, "HISS against HSE06": {"on_each_member's_sign": {"agree": 0, "disagree": 0, "too_close_to_tell": 2}, "on_each_pair's_order": {"agree": 0, "disagree": 0}, "mean_difference": -0.025, "mean_absolute_difference_as_percent_of_the_mean_size": 87.5, "mean_absolute_difference_in_changes_between_members_as_percent_of_their_mean_size": 116.7}}}]}